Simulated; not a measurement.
{"formula": "InCrSnCl6", "space_group": "P312", "property": "orbital make-up of the electronic states", "method": {"name": "r²SCAN+U+rVV10 (U = 1 eV on Cr), with Löwdin's projections of the states", "program": "our DFT code", "known_error": "In our tests on eleven compounds of Cr to Ni, VASP's U, which acts on other orbitals than our DFT code's, gave the d states 1 to 9 points more of the valence edge, in one made the lowest empty state another band's, and moved the d states' centre up by up to 0.4 eV and the anion's p down by up to 0.6 in the five where those were compared, while another choice of orbitals often changes a share by 10 to 60% of itself."}, "notes": ["Our DFT code projects the states on free atoms' orbitals, made orthogonal by Löwdin's method, and our own script averages over energy, so counts and shares are approximate.", "A shell's centre is the mean energy of the middle 80% of its filled states, over all its element's atoms, and its marks are the means around their 10% and 90% points. Its count includes its share of the bonds, so a formally empty shell has one too.", "Energies are from the valence-band top, and states are counted down to −17 eV. A shell may have gaps between its marks, so its centre is a mean and needn't be a level. Weight in a distant band can pull a mark far out, and the centre too.", "The U lowers the filled states of the shell that it acts on and raises the empty ones, so these figures depend on its size.", "The shares of the highest filled and the lowest empty state are means over any states that are degenerate with them. Those within 0.3 eV can differ, since a flatter band nearby can outweigh that state.", "The rest of the states lies in shells that aren't named, such as most elements' outer s, or in no orbital, as between the atoms. Most metals' empty p shells aren't projected on, so their neighbours' counts and shares take in part of that weight.", "These states are calculated without spin–orbit coupling, which would split In 5p and Sn 5p.", "The remaining notes are on the crystal's structure and ground state.", "In our tests on five chlorides and bromides, the gap in r²SCAN with a U was up to 1.5 eV too narrow.", "r²SCAN+U+rVV10 can choose the wrong magnetic order, or give one to a crystal that really has none."], "structure": {"cell": {"a": 6.859, "c": 6.34}, "sites": [["In", "1a", 0, 0, 0], ["Cr", "1d", "1/3", "2/3", 0.5], ["Sn", "1f", "2/3", "1/3", 0.5], ["Cl", "6l", 0.0503, 0.3902, 0.2804]], "relaxed_in": "r²SCAN+U+rVV10 (U = 1 eV on Cr)", "starting_structure": "a calculated one from the Alexandria database"}, "values": {"filled_shells": {"In 5s": {"electrons_per_atom": 1.9, "centre_eV": -2.13, "lower_mark_eV": -5.3, "upper_mark_eV": -0.3}, "In 5p": {"electrons_per_atom": 0.8, "centre_eV": null, "lower_mark_eV": null, "upper_mark_eV": -2.2}, "Cr 3d": {"electrons_per_atom": 4.5, "centre_eV": -3.25, "lower_mark_eV": -5.8, "upper_mark_eV": -1.5}, "Sn 5s": {"electrons_per_atom": 2.0, "centre_eV": -4.85, "lower_mark_eV": -7.4, "upper_mark_eV": -0.4}, "Sn 5p": {"electrons_per_atom": 1.3, "centre_eV": null, "lower_mark_eV": null, "upper_mark_eV": -2.5}, "Cl 3p": {"electrons_per_atom": 5.4, "centre_eV": -3.19, "lower_mark_eV": -4.8, "upper_mark_eV": -1.6}}, "shares_within_0.3_eV_of_the_valence_band_top_percent": {"Cl 3p": 47, "In 5s": 30, "Sn 5s": 14, "Cr 3d": 6, "Sn 5p": 1, "the rest": 2}, "shares_within_0.3_eV_of_the_conduction_band_bottom_percent": {"Cr 3d": 58, "Cl 3p": 28, "In 5p": 3, "In 5s": 2, "Sn 5p": 2, "the rest": 6}, "shares_of_the_highest_filled_state_percent": {"Cl 3p": 51, "In 5s": 26, "Sn 5s": 18, "Cr 3d": 3, "the rest": 2}, "shares_of_the_lowest_empty_state_percent": {"Cr 3d": 59, "Cl 3p": 24, "In 5p": 6, "Sn 5p": 2, "In 5s": 1, "the rest": 8}}, "ground_state": {"method": "r²SCAN+U+rVV10", "program": "our DFT code", "energy_above_hull_meV_per_atom": 87, "magnetic_order": "antiferromagnetic"}, "notes_on_the_results": {"notes": ["Part of In 5p lies far down, among the s bands, which pull its lower mark down to −15.5 eV, and can pull its centre too, which comes out at −6.08 eV, so neither is given as a value.", "Part of Sn 5p lies far down, among the s bands, which pull its lower mark down to −15.4 eV, and can pull its centre too, which comes out at −5.39 eV, so neither is given as a value."]}, "run_times": {"this_property": ["Our DFT code, r²SCAN+U+rVV10 single point with density of states (18 atoms, 36 k-points, 441-point k-mesh for the density of states, spin-polarised): 1.8 min on 16 vCPUs (Intel Xeon)."]}}